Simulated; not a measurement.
{"formula": "La8Rh5Ag", "space_group": "I-4", "property": "plasma frequency and Fermi velocity", "method": {"name": "r²SCAN", "program": "The DFT code and BoltzTraP2 26.3.1", "known_error": "In our tests on 28 metals, its plasma frequencies missed the measured ones by 13% in the median and were mostly too high, most of all in the magnets Fe and FeSn, at 1.7 and 2.6 times the measured."}, "notes": ["BoltzTraP2 interpolated the bands from 216 irreducible k-points. The sums over the Fermi surface are at 300 K, without spin–orbit coupling. The plasma frequency is Drude's, unscreened. All electrons are taken to have one mean free path λ, which isn't calculated. Correlations that make electrons heavier are left out."], "structure": {"cell": {"a": 9.176, "c": 8.892}, "sites": [["La", "8g", 0.052, 0.2979, 0.9238], ["La", "8g", 0.0611, 0.1833, 0.3286], ["Rh", "2a", 0, 0, 0], ["Rh", "8g", 0.1352, 0.2446, 0.6241], ["Ag", "2c", 0, 0.5, 0.25]], "relaxed_in": "r²SCAN", "starting_structure": "a calculated one from the Alexandria database"}, "values": {"plasma_frequency_eV": 1.48, "rms_fermi_velocity_1e5_m_per_s": 3.15, "resistivity_times_mean_free_path_1e-16_ohm_m2": 78.7, "lowest_plasma_frequency_eV": 1.36, "highest_plasma_frequency_eV": 1.54, "resistivity_times_mean_free_path_along_best_axis_1e-16_ohm_m2": 76.5, "resistivity_times_mean_free_path_along_worst_axis_1e-16_ohm_m2": 83.4}, "ground_state": {"method": "r²SCAN", "program": "dft", "energy_above_hull_meV_per_atom": 4, "magnetic_order": "none"}, "notes_on_the_results": {"notes": ["The plasma frequency is 1.54 eV in the ab plane and 1.36 along c, with a root mean square of 1.48. On their own k-mesh, these sums have 0.23 states per eV and atom at the Fermi level.", "The resistivity times λ is 76.5 × 10⁻¹⁶ Ω m² in the ab plane and 83.4 along c, with a harmonic mean of 78.7."]}, "run_times": {"this_property": ["r²SCAN single point with band energies, 5 runs (14 atoms, 108 k-points): from 21 s (bands at 32 k-points) to 2.0 min (bands at 320 k-points) on 16 vCPUs (AMD EPYC), summing to 5.5 min.", "BoltzTraP2, band interpolation and Boltzmann transport, 3 runs (14 atoms): from 3 s (7 bands, 32 irreducible k-points) to 3 s (8 bands, 216 irreducible k-points) on 4 vCPUs (Intel Xeon), summing to 9 s.", "Together these used 89 vCPU-minutes."]}}